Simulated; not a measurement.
{"formula": "K2SrF6", "space_group": "P-1", "property": "relaxed structure and formation energy", "method": {"name": "r²SCAN", "program": "dft", "known_error": "On oxides and halides in our tests, it missed measured formation enthalpies by 0.07 eV per atom and volumes by 1% on average. Its competing phases and elements may have used any of our builds. Put on one zero, their energies agreed within 0.13 meV per atom in nine of ten, but about one magnetic run in fifty ended in another state."}, "notes": ["A learned potential took the relaxation's first steps, and DFT finished it. No distortion of lower symmetry was looked for, except any that an order of spins or orbitals brings, so the crystal may be unstable against one.", "The hull is built from a list of measured and predicted phases of these elements, in the same method. Most of those were relaxed by a learned potential and then loosely by DFT, which in a few left the potential's cell as it was.", "A label such as F1 counts that element's sites, in the structure's order.", "The formation energy is relative to bcc K, fcc Sr (ferromagnetic in r²SCAN, unlike the real metal; the moments lower that metal by about 8 meV per Sr atom) and F₂ molecules.", "Our list of phases has no other structure of this formula, so none was compared.", "The gap of a halide in r²SCAN is typically 25 to 35% too narrow, by our tests."], "structure": {"cell": {"a": 3.686, "b": 6.34, "c": 6.975, "alpha": 104.9, "beta": 98.69, "gamma": 106.64}, "sites": [["K", "2i", 0.1497, 0.3987, 0.7062], ["Sr", "1a", 0, 0, 0], ["F", "2i", 0.2045, 0.3044, 0.3226], ["F", "2i", 0.4167, 0.0832, 0.4516], ["F", "2i", 0.4062, 0.7664, 0.0622]], "relaxed_in": "r²SCAN", "before_relaxation": {"source": "a calculated one from the Alexandria database", "space_group": "P-1", "cell": {"a": 3.77, "b": 6.414, "c": 7.338, "alpha": 105.73, "beta": 103.58, "gamma": 103.62}, "sites": [["K", "2i", 0.1695, 0.3922, 0.6991], ["Sr", "1a", 0, 0, 0], ["F", "2i", 0.2112, 0.3083, 0.3218], ["F", "2i", 0.4149, 0.0874, 0.4471], ["F", "2i", 0.4355, 0.7715, 0.0518]]}}, "values": {"formation_energy_eV_per_atom": -2.704, "energy_above_hull_meV_per_atom": 75, "cohesive_energy_eV_per_atom": 3.68, "band_gap_eV": 2.22, "gap_is_direct": true, "least_direct_gap_eV": 2.22, "density_g_per_cm3": 3.17, "volume_Å3_per_atom": 16.27, "magnetic_order": "none", "dimensions_of_bonding": 3, "is_polar": false, "nearest_neighbours_Å": {"F–F": 1.6, "Sr–F": 2.4, "K–F": 2.61}, "neighbours": {"K": "9 F at 2.61 to 2.97 Å", "Sr": "6 F (2 at 2.40, 2 at 2.44 and 2 at 2.45 Å) [SrF₆ octahedron, angles 78 to 102°; 2 more F at 3.13 Å]", "F1": "1 F at 2.11 Å, 1 Sr at 2.40 Å and 3 K (1 at 2.61, 1 at 2.64 and 1 at 2.65 Å)", "F2": "1 F at 1.60 Å and 3 K (1 at 2.82, 1 at 2.84 and 1 at 2.97 Å)", "F3": "2 Sr at 2.44 and 2.45 Å (98° apart) and 3 K (1 at 2.73, 1 at 2.75 and 1 at 2.92 Å)"}, "shortest_distances_of_other_pairs_Å": {"K–K": 3.59, "K–Sr": 3.62, "Sr–Sr": 3.69}, "lowest_mixture_of_other_formulas": [{"formula": "KF2", "space_group": "I4/mmm", "share_of_atoms": 0.667, "formation_energy_eV_per_atom": -2.048, "structure_is_from": "our own calculations"}, {"formula": "SrF2", "space_group": "Fm-3m", "share_of_atoms": 0.333, "formation_energy_eV_per_atom": -4.24, "structure_is_from": "the Materials Project"}], "energy_above_that_mixture_meV_per_atom": 75}, "notes_on_the_results": {"notes": ["Through its 6 F, Sr shares edges with 2 Sr. That count leaves out K.", "No moments survive from a start with parallel spins.", "The band gap is direct, at a point near k = (0.07, −0.36, 0.14). The conduction bands are as low at the zone-boundary point k = (0, 0.5, −0.5), to within 0.01 eV. Here k is in the reciprocal axes of the conventional cell."]}, "run_times": {"relaxation_and_ground_state": ["The learned potential PET-MAD, first guess at the structure, which DFT may not use (9 atoms): 11 s on 4 vCPUs (AMD EPYC).", "r²SCAN single point (9 atoms, 72 k-points, spin-polarised): 23 s on 4 vCPUs (Intel Xeon).", "r²SCAN single point (9 atoms, 300 k-points): 9 s on 16 vCPUs (Intel Xeon).", "r²SCAN relaxation (9 atoms, 72 k-points, 8 steps): 8 s on 16 vCPUs (Intel Xeon).", "r²SCAN single point with band energies (9 atoms, 72 k-points, bands at 251 k-points): 7 s on 16 vCPUs (Intel Xeon).", "r²SCAN single point with band energies, 2 runs (9 atoms, 72 k-points): 10 s (bands at 15 k-points) and 15 s (bands at 48 k-points) on 4 vCPUs (Intel Xeon).", "Together these used 10 vCPU-minutes."]}}